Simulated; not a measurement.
{"reaction": "Sn(OtBu)4 + H2O → Sn(OH)(OtBu)3 + tBuOH", "what": "Exchange of OtBu in tetrakis(tert-butoxo)tin with H2O, in the gas", "ligands": {"OtBu": "tert-butoxo", "OH": "hydroxo"}, "about": "Each species is calculated as one uncharged molecule in vacuum, in its lowest form found, whatever its form in a real solid, liquid or vapour. Molecules are chosen to fill series, and some have never been made.", "series": ["Exchange of OtBu in M(OtBu)4 with H2O, in the gas", "Exchange of X in SnX4 with H2O, in the gas", "Exchange of OtBu in Sn(OtBu)4 with a co-reactant, in the gas"], "method": {"program": "The DFT code, in Gaussian basis sets, with all electrons and scalar relativity (X2C).", "structures": "Shapes, conformers and spins were searched with the learned potential OrbMol-v2. The lowest few of each spin were then relaxed in PBE0-D3(BJ), which also gave the harmonic vibrations. That used x2c-TZVPPall on C and H, and the energies' basis on other atoms.", "energies": "Single points on those structures, each with a search for lower electronic states, in x2c-TZVPPall (quadruple zeta from K on) with added diffuse functions, and with no counterpoise correction. Open shells are unrestricted, and so is a singlet where that lowers it. Each species has the spin that is lowest in ωB97M-V, which is the main method. ωB97M(2) is a double hybrid.", "thermal_terms": "An ideal gas at 1 bar, of rigid rotors with PBE0-D3(BJ)'s unscaled harmonic vibrations. The entropy of modes under about 100 cm⁻¹ is damped by Grimme's formula. Only one conformer counts, so entropies and free energies of floppy molecules are rough. All the methods share these terms, and the spin–orbit shift.", "charges_and_bond_orders": "Intrinsic charges and spin populations come from the DFT code's own form of intrinsic atomic orbitals, and bond orders are Wiberg–Mayer indices in similar orbitals.", "spin_orbit_coupling": "Its shift is that of self-consistent two-component PBE0, in a triple-zeta basis with spin–orbit core potentials on heavy atoms. A light degenerate radical has its first-order lowering instead, and a free F, Cl or Br atom has its hydride's shift plus that lowering (an atom's from the DFT code's built-in PBE atom)."}, "check_against_measurements": "This reaction counts as unchecked, as the check had too few cases like it. On 30 measured exchange enthalpies (nearly all the mean, per ligand, of replacing all of a centre's halides, methyls or hydrides with HF or water), ωB97M-V is off by a mean of 5 kJ/mol (11%), and passes the marks that were set beforehand.", "check_of_the_search": "Of 139 random reactions that were searched again, with 2.5 times the effort and other random starts, 0 of 263 species and 2 of 32 saddles came out over 4 kJ/mol lower. The largest fall in a barrier was 41 kJ/mol (13%). The reaction enthalpies moved by a mean of 0.1 kJ/mol (0.04%). That leaves out 1 whose repeat hadn't ended.", "products_less_reactants": {"enthalpy_at_298_K_kJ_per_mol": {"ωB97M-V": 12.5, "PBE0-D3(BJ)": 9.6, "r²SCAN-D4": 8.6, "ωB97M(2)": 12.2}, "agreement": "The 4 values agree on its sign. They span 4 kJ/mol, or 31% of ωB97M-V's.", "its_parts_kJ_per_mol": {"ωB97M-V electronic energy": 11.6, "spin–orbit shift": 0.0, "PBE0-D3(BJ) zero-point energy": 4.6, "heating to 298 K": -3.8}, "PBE0-D3(BJ)_entropy_at_298_K_J_per_mol_K": 57, "ωB97M-V_Gibbs_energy_at_1_bar_kJ_per_mol": {"298 K": -4, "500 K": -18, "700 K": -33}, "D3(BJ)_dispersion's_part_of_PBE0's_value_kJ_per_mol": 18.3}, "barrier": {"path": "One step, in the reactant's spin, in which one molecule of the co-reactant binds to the centre, and passes a hydrogen to the leaving ligand's donor atom. No other mechanism was searched, and one may be faster. Any complex of the two reactants isn't calculated here. Where a Lewis acid meets a base such as NH3 or H2O, the barrier from their complex can be higher by 100 kJ/mol or more.", "search": "It's the lowest found in 48 tries with the learned potential OrbMol-v2, refined in PBE0-D3(BJ). Only the potential's own saddle, which lies close by, was followed downhill to both sides.", "check_against_measurements": "This kind of step is unchecked, as the check had no such case. A check on 9 measured activation energies (of β-hydride elimination from alkyls of B, Al and Ga, and of the decay of SiH4, Si2H6 and GeH4) missed its marks, as only 5 gave a saddle in PBE0. With ωB97M-V added for such saddles, 9 of the same cases give one, and ωB97M-V is off by a mean of 10 kJ/mol (6.3%), and most on Si2H6, whose saddle lies under its products. Its changes between like molecules are 83% off, and too few are clear for a verdict.", "notes": ["In enthalpy the saddle lies below the separate products, so parting those takes more than this barrier."], "from_the_separate_reactants_to_the_saddle_without_tunnelling": {"enthalpy_at_298_K_kJ_per_mol": {"ωB97M-V": 9.2, "PBE0-D3(BJ)": 4.8, "r²SCAN-D4": -4.5, "ωB97M(2)": 13.1}, "agreement": "The 4 values disagree on its sign. They span 18 kJ/mol, or 191% of ωB97M-V's.", "its_parts_kJ_per_mol": {"ωB97M-V electronic energy": 13.4, "spin–orbit shift": 0.2, "PBE0-D3(BJ) zero-point energy": 2.0, "heating to 298 K": -6.3}, "PBE0-D3(BJ)_entropy_at_298_K_J_per_mol_K": -157, "ωB97M-V_Gibbs_energy_at_1_bar_kJ_per_mol": {"298 K": 56, "500 K": 88, "700 K": 118}, "D3(BJ)_dispersion's_part_of_PBE0's_value_kJ_per_mol": -13.1}, "saddle_in_PBE0-D3(BJ)": {"imaginary_wavenumber_cm⁻¹": 865, "breaking": [{"bond": "O–H", "length_Å": 1.242, "order": 0.39}, {"bond": "Sn–O", "length_Å": 2.113, "order": 0.45}], "forming": [{"bond": "O–H", "length_Å": 1.174, "order": 0.45}, {"bond": "Sn–O", "length_Å": 2.183, "order": 0.38}], "moving_hydrogen's_intrinsic_charge_e": 0.37, "centre's_intrinsic_charge_e": 1.78, "atoms_Å": "Sn 0.000 0.000 0.000; C 0.962 -2.530 3.256; C 0.282 -2.393 1.900; C 1.120 -3.074 0.828; C -1.120 -2.983 1.956; O 0.205 -0.988 1.669; H 1.965 -2.102 3.224; H 0.387 -2.001 4.018; H 1.040 -3.580 3.546; H 0.641 -2.995 -0.149; H 1.247 -4.135 1.053; H 2.109 -2.615 0.771; H -1.709 -2.463 2.714; H -1.616 -2.879 0.991; H -1.083 -4.042 2.217; C 2.481 1.345 1.972; C 1.207 2.166 1.820; C 0.331 2.004 3.055; C 1.556 3.634 1.615; O 0.475 1.794 0.655; H 3.117 1.450 1.092; H 2.239 0.291 2.112; H 3.048 1.680 2.843; H -0.579 2.598 2.953; H 0.060 0.956 3.190; H 0.858 2.341 3.951; H 0.646 4.222 1.483; H 2.174 3.756 0.725; H 2.102 4.027 2.475; C -4.221 1.096 -0.743; C -2.960 1.356 0.063; C -3.082 0.773 1.461; C -2.636 2.837 0.106; O -1.889 0.699 -0.639; H -4.106 1.473 -1.760; H -4.438 0.027 -0.789; H -5.075 1.596 -0.284; H -3.906 1.242 2.002; H -3.271 -0.302 1.416; H -2.167 0.940 2.032; H -2.567 3.237 -0.907; H -1.680 2.997 0.603; H -3.416 3.381 0.642; C 2.156 -0.191 -3.644; C 1.708 0.620 -2.437; C 2.892 1.356 -1.829; C 0.625 1.612 -2.837; O 1.198 -0.339 -1.512; H 2.904 -0.926 -3.344; H 2.589 0.456 -4.409; H 1.307 -0.723 -4.079; H 3.364 2.008 -2.567; H 3.635 0.641 -1.472; H 2.561 1.970 -0.991; H -0.242 1.089 -3.248; H 0.303 2.201 -1.975; H 0.995 2.306 -3.594; O -1.294 -1.487 -0.939; H -1.950 -0.432 -0.947; H -0.913 -1.690 -1.798"}}, "rates": {"method": "Transition-state theory for this one path, with no tunnelling or recrossing, for a free precursor molecule in 100 Pa of the co-reactant. It's capped where the step or its reverse would outrun the collisions of hard spheres 5 Å across. Where the two bind by over about 90 kJ/mol, most of the precursor can be held as their complex, and reacts more slowly than this. It's the forward rate alone, in the high-pressure limit, so a small molecule at a reactor's pressure can be far slower, and a surface far faster. The rates aren't checked against measurements, and an error of 10 kJ/mol changes one 8-fold at 300 °C. The methods share their entropies, whose error can be tenfold too, and isn't in the spread.", "200 °C": {"log10_of_the_rate_per_s": {"ωB97M-V": 0.8, "PBE0-D3(BJ)": 1.3, "r²SCAN-D4": 2.3, "ωB97M(2)": 0.4}, "spread_across_methods_in_powers_of_ten": 1.9, "in_ωB97M-V": {"set_by": "the saddle", "ΔH_kJ_per_mol": 9, "log10_of_the_prefactor_of_exp(−ΔH/RT)_per_s": 1.8}}, "300 °C": {"log10_of_the_rate_per_s": {"ωB97M-V": 1.1, "PBE0-D3(BJ)": 1.5, "r²SCAN-D4": 2.3, "ωB97M(2)": 0.7}, "spread_across_methods_in_powers_of_ten": 1.6, "in_ωB97M-V": {"set_by": "the saddle", "ΔH_kJ_per_mol": 9, "log10_of_the_prefactor_of_exp(−ΔH/RT)_per_s": 1.9}}, "400 °C": {"log10_of_the_rate_per_s": {"ωB97M-V": 1.3, "PBE0-D3(BJ)": 1.6, "r²SCAN-D4": 2.3, "ωB97M(2)": 1.0}, "spread_across_methods_in_powers_of_ten": 1.4, "in_ωB97M-V": {"set_by": "the saddle", "ΔH_kJ_per_mol": 10, "log10_of_the_prefactor_of_exp(−ΔH/RT)_per_s": 2.1}}}, "species": [{"species": "Sn(OtBu)4", "name": "tetrakis(tert-butoxo)tin", "formula": "C16H36O4Sn", "spin": "singlet", "starts_relaxed": {"by the learned potential": 48, "by DFT, until clearly higher": 2}, "in_PBE0-D3(BJ)": {"bonds_to_the_centre": [{"ligand": "OtBu", "count": 4, "distances_Å": {"Sn–O": 1.95}, "bond_order": 0.73, "relaxed_force_constant_N_per_m": 321, "ligand's_intrinsic_charge_e": -0.44}], "angles_degrees": {"O–Sn–O": [107, 114]}, "centre's_charge_e": {"intrinsic": 1.77, "Bader": 2.46}, "dipole_moment_D": 0.01, "highest_filled_level_eV": -7.6, "orbital_gap_eV": 6.74, "zero_point_energy_kJ_per_mol": 1319.0, "entropy_at_298_K_J_per_mol_K": 757, "strongest_harmonic_infrared_bands_[cm⁻¹,km/mol]": [[621, 131], [976, 651], [1213, 548], [1391, 154], [3135, 330]], "atoms_Å": "Sn 0.000 0.000 0.000; C 2.344 -1.147 -2.490; C 1.050 -0.398 -2.776; C 1.195 0.469 -4.017; C -0.106 -1.374 -2.945; O 0.788 0.514 -1.708; H 2.598 -1.818 -3.314; H 2.247 -1.741 -1.579; H 3.164 -0.438 -2.359; H 0.268 1.012 -4.207; H 1.996 1.195 -3.873; H 1.429 -0.140 -4.892; H 0.056 -2.024 -3.807; H -1.044 -0.835 -3.089; H -0.204 -2.018 -2.066; C 1.627 3.208 0.242; C 1.594 2.153 1.338; C 1.600 2.804 2.712; C 2.772 1.200 1.199; O 0.358 1.439 1.266; H 2.539 3.805 0.302; H 0.771 3.877 0.343; H 1.587 2.736 -0.742; H 2.501 3.405 2.853; H 1.563 2.042 3.491; H 0.729 3.451 2.823; H 3.718 1.730 1.328; H 2.715 0.407 1.947; H 2.789 0.743 0.205; C -0.266 -1.790 2.700; C 0.232 -2.581 1.500; C -0.904 -3.379 0.875; C 1.372 -3.501 1.909; O 0.788 -1.707 0.516; H -1.101 -1.141 2.420; H 0.534 -1.172 3.111; H -0.624 -2.459 3.486; H -1.319 -4.093 1.590; H -1.704 -2.710 0.551; H -0.539 -3.933 0.009; H 1.755 -4.033 1.037; H 1.034 -4.234 2.644; H 2.188 -2.921 2.344; C -4.166 0.227 -0.608; C -2.878 0.826 -0.066; C -3.070 1.313 1.363; C -2.406 1.964 -0.960; O -1.932 -0.246 -0.074; H -4.476 -0.616 0.012; H -4.017 -0.132 -1.627; H -4.967 0.969 -0.612; H -2.133 1.709 1.760; H -3.825 2.101 1.409; H -3.396 0.488 1.998; H -2.210 1.601 -1.970; H -1.491 2.415 -0.566; H -3.159 2.752 -1.016"}}, {"species": "H2O", "name": "water", "formula": "H2O", "smiles": "O", "spin": "singlet"}, {"species": "Sn(OH)(OtBu)3", "name": "tris(tert-butoxo)(hydroxo)tin", "formula": "C12H28O4Sn", "spin": "singlet", "starts_relaxed": {"by the learned potential": 48, "by DFT, until clearly higher": 2}, "in_PBE0-D3(BJ)": {"bonds_to_the_centre": [{"ligand": "OH", "count": 1, "distances_Å": {"Sn–O": 1.956}, "bond_order": 0.73, "relaxed_force_constant_N_per_m": 330, "ligand's_intrinsic_charge_e": -0.47}, {"ligand": "OtBu", "count": 3, "distances_Å": {"Sn–O": 1.946}, "bond_order": 0.74, "relaxed_force_constant_N_per_m": 330, "ligand's_intrinsic_charge_e": -0.45}], "angles_degrees": {"O–Sn–O": [103, 107, 108, 110, 113, 115]}, "centre's_charge_e": {"intrinsic": 1.8, "Bader": 2.46}, "dipole_moment_D": 0.83, "highest_filled_level_eV": -7.72, "orbital_gap_eV": 6.63, "zero_point_energy_kJ_per_mol": 1024.1, "entropy_at_298_K_J_per_mol_K": 679, "strongest_harmonic_infrared_bands_[cm⁻¹,km/mol]": [[868, 118], [976, 439], [1213, 377], [1391, 122], [3136, 238]], "atoms_Å": "Sn 0.000 0.000 0.000; O -0.149 1.307 1.447; H -0.421 0.884 2.265; C -2.328 -3.475 0.509; C -1.022 -2.809 0.109; C 0.164 -3.518 0.748; C -0.880 -2.788 -1.406; O -1.104 -1.476 0.621; H -2.347 -4.517 0.185; H -2.446 -3.446 1.593; H -3.173 -2.953 0.058; H 1.096 -3.016 0.482; H 0.061 -3.511 1.834; H 0.223 -4.556 0.413; H 0.068 -2.328 -1.703; H -1.699 -2.228 -1.861; H -0.888 -3.802 -1.812; C -2.869 1.200 -1.002; C -1.679 1.706 -1.803; C -1.262 3.090 -1.328; C -2.010 1.724 -3.287; O -0.572 0.810 -1.678; H -3.131 0.184 -1.304; H -3.740 1.841 -1.153; H -2.648 1.200 0.070; H -0.398 3.436 -1.898; H -0.996 3.068 -0.269; H -2.072 3.809 -1.462; H -1.140 2.046 -3.860; H -2.835 2.409 -3.492; H -2.292 0.726 -3.624; C 2.589 -0.224 -2.494; C 2.815 0.030 -1.011; C 2.777 1.521 -0.709; C 4.138 -0.568 -0.558; O 1.812 -0.659 -0.259; H 3.370 0.250 -3.094; H 1.623 0.178 -2.807; H 2.604 -1.296 -2.696; H 1.839 1.964 -1.061; H 2.869 1.696 0.364; H 3.590 2.043 -1.216; H 4.141 -1.645 -0.735; H 4.971 -0.124 -1.105; H 4.286 -0.394 0.508"}}, {"species": "tBuOH", "name": "tert-butanol", "formula": "C4H10O", "smiles": "CC(C)(C)O", "spin": "singlet"}], "run_times": ["search over shapes, conformers and spins, with the learned potential OrbMol-v2, 4 runs (3 to 57 atoms): 13 to 1,141 s each on 4 vCPUs (AMD EPYC).", "PBE0-D3(BJ) relaxations and vibrations, in the DFT code (57 atoms): 820 s on 32 vCPUs (AMD EPYC).", "single points in four functionals, with PBE0's charges and bond orders, in the DFT code, 2 runs (57 to 60 atoms): 354 to 508 s each on 32 vCPUs (AMD EPYC).", "PBE0-D3(BJ) relaxations and vibrations, in the DFT code, 2 runs (3 to 15 atoms): 7 to 30 s each on 4 vCPUs (AMD EPYC).", "single points in four functionals, with PBE0's charges and bond orders, in the DFT code, 2 runs (3 to 15 atoms): 13 to 38 s each on 4 vCPUs (AMD EPYC).", "PBE0-D3(BJ) relaxations and vibrations, in the DFT code (45 atoms): 970 s on 16 vCPUs (AMD EPYC).", "single points in four functionals, with PBE0's charges and bond orders, in the DFT code (45 atoms): 423 s on 16 vCPUs (AMD EPYC).", "PBE0 single points without and with spin–orbit coupling, in the DFT code, 2 runs (45 to 57 atoms): 36 to 55 s each on 16 vCPUs (AMD EPYC).", "PBE0 single points without and with spin–orbit coupling, in the DFT code, 2 runs (3 to 15 atoms): 3 to 5 s each on 4 vCPUs (AMD EPYC).", "search for the saddle point, with the learned potential OrbMol-v2 (60 atoms): 5,128 s on 4 vCPUs (AMD EPYC).", "PBE0-D3(BJ) saddle search and vibrations, in the DFT code (60 atoms): 919 s on 32 vCPUs (AMD EPYC).", "PBE0 single points without and with spin–orbit coupling, in the DFT code (60 atoms): 51 s on 32 vCPUs (AMD EPYC)."]}